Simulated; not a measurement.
{"formula": "FeV(PO4)2", "space_group": "P1", "property": "band gap and magnetic moments under pressure", "method": {"name": "r²SCAN+U (U = 2.5 eV on Fe and 1 eV on V), from cells of slightly less and more volume with the shape and atoms relaxed, at 0 K", "program": "dft", "known_error": "In our tests of r²SCAN on nine mostly stiff crystals without moments, the gap's dE/d ln V was on average 1.0 eV from the measured one and its dE/dP 7 meV per GPa, though a soft crystal's error per GPa can be many times that, and those tests say nothing of a magnet's slopes."}, "notes": ["The remaining notes are on the crystal's structure and ground state.", "In our tests on oxides, the gap in r²SCAN with a U missed measured ones by 0.5 eV on average, and was about as often too wide as too narrow.", "r²SCAN+U can choose the wrong magnetic order, or give one to a crystal that really has none.", "With a U, an order of the d orbitals can distort a crystal far more than it really does."], "caution": "The crystal's structure or ground state is in some doubt; see the notes after the results.", "structure": {"cell": {"a": 8.406, "b": 8.413, "c": 8.484, "alpha": 60.72, "beta": 60.83, "gamma": 61.01}, "sites": [["Fe", "1a", 0, 0, 0], ["Fe", "1a", 0.1442, 0.1418, 0.1458], ["Fe", "1a", 0.5005, 0.4995, 0.5035], ["V", "1a", 0.3576, 0.3589, 0.3606], ["V", "1a", 0.6434, 0.6428, 0.6444], ["V", "1a", 0.8563, 0.8566, 0.8577], ["P", "1a", 0.0409, 0.4586, 0.7521], ["P", "1a", 0.2501, 0.9565, 0.545], ["P", "1a", 0.4592, 0.7487, 0.0416], ["P", "1a", 0.543, 0.2488, 0.9577], ["P", "1a", 0.751, 0.0395, 0.4591], ["P", "1a", 0.9563, 0.5428, 0.2508], ["O", "1a", 0.0467, 0.2624, 0.911], ["O", "1a", 0.0843, 0.935, 0.7407], ["O", "1a", 0.1154, 0.5079, 0.3117], ["O", "1a", 0.1942, 0.9901, 0.3843], ["O", "1a", 0.2378, 0.4514, 0.594], ["O", "1a", 0.2634, 0.9069, 0.0529], ["O", "1a", 0.3067, 0.1168, 0.5153], ["O", "1a", 0.3841, 0.1917, 0.9847], ["O", "1a", 0.4121, 0.7579, 0.5695], ["O", "1a", 0.4517, 0.5861, 0.2356], ["O", "1a", 0.5087, 0.3021, 0.1192], ["O", "1a", 0.5089, 0.6773, 0.8832], ["O", "1a", 0.566, 0.4149, 0.7611], ["O", "1a", 0.5915, 0.2355, 0.4487], ["O", "1a", 0.6173, 0.8211, 0.9981], ["O", "1a", 0.6761, 0.8821, 0.5054], ["O", "1a", 0.7423, 0.0866, 0.9317], ["O", "1a", 0.7575, 0.5639, 0.4139], ["O", "1a", 0.8206, 0.9908, 0.619], ["O", "1a", 0.8848, 0.5078, 0.6759], ["O", "1a", 0.9128, 0.0456, 0.2667], ["O", "1a", 0.9371, 0.7417, 0.0874], ["O", "1a", 0.9884, 0.3841, 0.1919], ["O", "1a", 0.9929, 0.6158, 0.8262]], "relaxed_in": "r²SCAN+U (U = 2.5 eV on Fe and 1 eV on V)", "starting_structure": "a calculated one from the Materials Project"}, "values": {"gap_slope_with_pressure_meV_per_GPa": null, "gap_slope_with_log_volume_eV": null, "least_direct_gap_slope_with_log_volume_eV": null, "log_moment_slope_with_log_volume": null, "hydrostatic_bulk_modulus_GPa": null}, "ground_state": {"method": "r²SCAN+U", "program": "dft", "energy_above_hull_meV_per_atom": 18, "band_gap_eV": 0.49, "magnetic_order": "ferrimagnetic", "kind_of_order_is_decided_in_this_method": false}, "notes_on_the_results": {"notes": ["Under pressure the cell's shape doesn't follow smoothly, so the numbers that follow may be far off, and don't count as results. With 2% less and more volume (steps of 0.02 in ln V), and the shape and atoms relaxed, in the same magnetic order, the pressure changes by +3.53 and −2.67 GPa, which is a bulk modulus of 155 GPa. Each 1% of volume changes a by 0.75%, b by 0.00% and c by 0.42%, and the angles too. The r²SCAN+U gap changes by −15 meV when squeezed and by +31 meV when stretched. Those make no single slope. The squeezed side alone gives a dE/d ln V of 0.76 eV and the stretched side 1.54, and neither counts as a result. The least direct gap changes by −11 meV when squeezed and by +31 meV when stretched. Those make no single slope. The squeezed side alone gives a dE/d ln V of 0.55 eV and the stretched side 1.54, and neither counts as a result. The integral of the spin density's size, which is 0.48 μB per atom, changes by −0.18% when squeezed and by +0.15% when stretched, so d ln m/d ln V is 0.08. The net moment doesn't change.", "The remaining notes are on the crystal's structure and ground state.", "The crystal's structure is within 0.1 Å of space group R3.", "The crystal's relaxation began in space group R3 with 36 atoms in the primitive cell, and didn't keep that symmetry.", "The magnetic order is undecided, since the lowest states are too close to rank with confidence."]}, "run_times": {"this_property": ["r²SCAN+U relaxation in a fixed cell, 11 runs (36 atoms, 5×5×5 k-mesh, spin-polarised): from 8.1 min (1 step) to 61 min (18 steps) on 16 vCPUs, summing to 4.2 h.", "r²SCAN+U single point with band energies, 3 runs (36 atoms, 5×5×5 k-mesh, bands at 51 k-points, spin-polarised): 1.7 to 4.7 min each on 16 vCPUs, summing to 9.7 min.", "Together these used 70 vCPU-hours."]}}